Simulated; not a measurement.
{"formula": "Bi6ZnO7(PO4)2", "space_group": "C2", "property": "point defect", "of": {"defect": "Bi vacancy", "site": ["Bi", "4c", 0.0709, 1.0072, 0.924]}, "method": {"name": "r²SCAN supercell at one k-point, searched from several starting structures in PBEsol, corrected for its size, and set against HSE06's band edges", "program": "VASP 6.6.1, with our DFT code for the band edges and the permittivity, and pydefect 0.10.1 for the correction", "known_error": "This sort of defect wasn't checked systematically, but donors' levels deeper than 0.1 eV were 0.4 eV from measured ones on average, and anion vacancies' 0.6 eV; formation energies were 0.5 eV off for Schottky and Frenkel pairs, nearly all in halides, and a like calculation of neutral oxygen vacancies was 0.8 eV off."}, "notes": ["At a charge of −1 or above, the vacancy's holes can bond the anions around it in many ways. So further starting structures brought those anions together, or moved one towards the empty site. The most promising new structures, if any, were also relaxed in r²SCAN, and count where it finds them clearly lower. A still lower one isn't ruled out.", "The remaining notes are on the crystal's structure and ground state.", "With spin–orbit coupling a gap in r²SCAN is usually too narrow, so it needn't be nearer the real one than the gap without."], "caution": "Some of these results are doubtful; see the notes after them.", "values": {"host_band_gap_eV": 4.06, "stable_charges": [2, 1, -3], "further_charges_may_be_stable": true, "transition_levels": [{"charges": "+2/+1", "above_valence_band_eV": 0.45, "below_conduction_band_eV": 3.6}, {"charges": "+1/-3", "above_valence_band_eV": 1.34, "below_conduction_band_eV": 2.72}], "formation_energy_with_fermi_level_at_valence_band_top_eV": {"+2": 2.49, "+1": 2.95, "0": 4.48, "-1": 5.99, "-3": 8.3}, "formation_energy_with_fermi_level_in_mid_gap_eV": 2.21, "growth_for_these_energies": {"favours_the_defect": "most", "chemical_potentials_from_elements_at_0_K_eV": {"Bi": -1.73}, "in_equilibrium_with": ["O₂ gas at 1000 K and 1 bar", "solid ZnO from the Materials Project", "solid BiPO₄ from the Materials Project"]}, "opposite_growth": {"chemical_potentials_from_elements_at_0_K_eV": {"Bi": 0.0}, "in_equilibrium_with": ["elemental Bi"], "adds_to_formation_energy_eV": 1.73}, "unpaired_electrons": {"+2": 1, "+1": 2, "-3": 0}, "capture_of_a_carrier": {"charge_before": 1, "captures": "electron", "zero_phonon_line_eV": 2.53, "relaxation_energy_eV": 1.71, "mean_phonon_energy_meV": 74, "huang_rhys_factor": null, "classical_barrier_to_nonradiative_capture_eV": 0.1, "emission_peak_if_radiative_eV": null, "emission_width_at_300_K_eV": null}}, "structure": {"cell": {"a": 15.232, "b": 5.456, "c": 17.123, "beta": 104.6}, "sites": [["Bi", "4c", 0.0219, 0, 0.4039], ["Bi", "4c", 0.0278, 0.543, 0.7444], ["Bi", "4c", 0.0709, 1.0072, 0.924], ["Bi", "4c", 0.0958, 0.5032, 0.0881], ["Bi", "4c", 0.1429, 0.0201, 0.244], ["Bi", "4c", 0.2083, 0.4855, 0.3904], ["Zn", "4c", 0.1893, 0.9761, 0.77], ["P", "4c", 0.1389, 0.4371, 0.5754], ["P", "4c", 0.2163, 0.4667, 0.8979], ["O", "2a", 0, 0.26, 0], ["O", "2a", 0, 0.7502, 0], ["O", "4c", 0.0229, 0.7373, 0.1612], ["O", "4c", 0.0327, 0.2333, 0.1595], ["O", "4c", 0.0516, 0.3837, 0.6044], ["O", "4c", 0.0688, 0.911, 0.7099], ["O", "4c", 0.0924, 0.7201, 0.3375], ["O", "4c", 0.0944, 0.2102, 0.3365], ["O", "4c", 0.1409, 0.2719, 0.5026], ["O", "4c", 0.1438, 0.7087, 0.5553], ["O", "4c", 0.1754, 0.6945, 0.8462], ["O", "4c", 0.176, 0.4502, 0.9706], ["O", "4c", 0.1808, 0.2386, 0.8438], ["O", "4c", 0.1795, -0.0239, 0.0835], ["O", "4c", 0.2063, 0.4034, 0.2646], ["O", "4c", 0.2222, 0.3598, 0.6449]], "relaxed_in": "r²SCAN", "starting_structure": "a calculated one from the Materials Project"}, "ground_state": {"method": "r²SCAN", "program": "our DFT code", "energy_above_hull_meV_per_atom": 0, "magnetic_order": "none"}, "notes_on_the_results": {"notes": ["Charges from +3 to −3 were calculated, in a supercell of 144 atoms whose images lie 11.2 Å apart. There, at one mean-value k-point, away from Γ, VASP relaxed 47 defect structures with PBEsol, and then, with r²SCAN, the best at each charge that the defect held. A relaxation stops, often at its first step in the second functional, once it is predicted to gain under 4 meV more in the first or 8 meV in the second, and that gain is counted. One that runs out of steps may have up to 50 meV left. The size correction (after Kumagai and Oba) uses a static permittivity of 20 to 38 by axis. Of three sites it is on the one that is lowest at a charge of −3, by 0.06 and 0.06 eV in PBEsol. Its other charges were started only there, and on another site its levels may differ. Of the six sites that Bi has, only three were calculated.", "Aligned by the mean electrostatic potential, HSE06's valence-band top lies 0.60 eV below r²SCAN's, and its conduction-band bottom 0.22 eV above r²SCAN's, whose gap is 3.24 eV with the supercell's settings. These values leave out spin–orbit coupling, which narrows the ground state's gap by 0.39 eV. Unless it is said below, a deep level stays put while those edges move, so its depth changes by that edge's shift.", "The level (+1/−3) takes more than one electron at once (negative U), and there the charge 0 lies 0.19 eV higher, −1 lies 0.37 eV higher and −2 lies 0.26 eV higher with its hole self-trapped (and its self-interaction taken out).", "At a charge of −3, its 4 nearest O (at first 2.22 to 2.35 Å away) move about 0.2 Å outwards. At a charge of +1, with two unpaired electrons and 95% of the atoms' spin on two O, one O atom nearby moves 1.1 Å towards the site, and then has 1 O at 1.23 Å, while one other O atom moves 1.0 Å towards the site. At a charge of +2, with one unpaired electron and 88% of the atoms' spin on three O, one O atom nearby moves 1.9 Å, and then has 2 O at 1.34 to 1.38 Å, while 2 other O atoms move 1.0 to 1.3 Å.", "At a charge of −1 it or the atoms near it can rearrange, but the best such structure that was found misses being stable by 0.37 eV where it comes nearest: one O atom nearby moves 1.2 Å, and then has 1 O at 1.48 Å.", "At a charge of +1 the defect can capture an electron from the conduction-band bottom, which frees 2.53 eV. The atoms then move, by 8.2 amu^½ Å in mass-weighted distance, and give 1.71 eV to phonons, so the emission peaks at 0.82 eV. Of that relaxation, 0.27 eV is the correction for the cell's size, mostly for the ions' polarisation beyond it. The motion and its forces are only those within the cell. By the forces that set off that motion, the phonons' mean energy is 74 meV, and so the Huang–Rhys factor is 23. That makes the band 0.84 eV wide at half its height in the cold, and 0.89 eV at 300 K. The two states' parabolas cross 0.10 eV up, which is the classical barrier to capture without light. Any error in HSE06's gap passes into these energies. This capture is at the level (+1/0), 1.53 eV above the valence-band top and 2.53 eV below the conduction-band bottom. That isn't among the levels above, since the state at a charge of 0 misses being stable by 0.19 eV where it comes nearest. In that state, with one unpaired electron and 90% of the atoms' spin on two O, one O atom nearby moves 1.2 Å, and then has 1 O at 1.35 Å, while one other O atom moves 0.7 Å. Stiff modes rule the phonons' mean energy, and far softer ones the atoms' motion, so that Huang–Rhys factor can't be trusted. By these energies so much of what the capture frees goes to phonons that it would hardly give light, so its peak and width are only for information. In our tests in GaN, this method's emission peaks were 0.15 to 0.9 eV too low.", "These further numbers aren't settled. A state at a charge of +3 isn't counted, since this method can't put a further, loosely held hole on the same footing as the trapped first one. If it is counted, then by r²SCAN's own states, at +3, +2, +1, 0, −1, −2 and −3, without the trapped one, (+3/+2) lies 0.30 eV above the valence-band top.", "With the Fermi level at the valence-band top, Zn on Bi's site and a distant vacancy of Zn together cost 2.2 eV less, so there this vacancy may turn into such a pair.", "With the Fermi level at the valence-band top, the formation energy is 7.22 eV at a charge of −2. By these runs that charge is never stable.", "O₂ is taken as no richer than at 1000 K and 1 bar, and all else is at 0 K. With the Fermi level less than 1.29 eV below the conduction-band bottom its energy is below zero, so it would form until it had pushed the Fermi level back.", "The level (+2/+1) lies inside r²SCAN's own valence band, and would leave the gap if it moved with that edge to HSE06's. By this method, the last hole at a charge of +2 is bound hardly more deeply, if at all, than one that traps itself in the perfect crystal, which gains 0.52 eV with its self-interaction avoided. So it may belong or pass to the host, and that charge may not be stable. Each charge's spin was chosen at a k-point that splits degenerate levels, and in PBEsol unless another came close there, so a higher one may be the true one. Only the nearest neighbours are listed, so longer bonds may be left out. In such a compound of Bi, HSE06's gap may be too wide as well as too narrow, and the levels' depths err with it. The edges' error also passes into the formation energies of charged states, and of those with a shallow or localised carrier.", "The remaining notes are on the crystal's structure and ground state.", "The ground state's band edges weren't searched for again with spin–orbit coupling, so its gap with that may be too wide.", "Without spin–orbit coupling, a wide gap in r²SCAN of an oxide of Bi is typically within about 10% of the measured edge of absorption."]}, "run_times": {"this_property": ["Our DFT code, r²SCAN single point, 2 runs (48 atoms): 20 s (25 k-points) and 49 s (80 k-points) on 16 vCPUs (AMD EPYC).", "Our DFT code, HSE06 single point with band energies (48 atoms, 12 k-points, bands at 5 k-points): 7.1 min on 32 vCPUs (AMD EPYC).", "Our DFT code, r²SCAN single point with band energies (48 atoms, 36 k-points, bands at 4 k-points): 28 s on 16 vCPUs (AMD EPYC).", "Our DFT code, r²SCAN DFPT Γ-point phonons, permittivity and Born charges with their ground state (48 atoms, 25 k-points, further k-points of its own for the field's response): 9.5 min on 16 vCPUs (AMD EPYC).", "pydefect, finite-size charge corrections, 64 runs: 2 to 17 s each on 4 vCPUs, summing to 4.1 min.", "Its runs, timed or not, include those on the perfect crystal, and any on an element, but not those behind its hull of competing phases."]}}